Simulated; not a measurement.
{"formula": "CrPdP", "space_group": "P-62m", "property": "relaxed structure and formation energy", "method": {"name": "r²SCAN", "program": "dft", "known_error": "On magnetic metals in our tests, it missed measured formation enthalpies by 0.08 eV per atom and volumes by 2% on average. Its competing phases and elements may have used any of our builds. Put on one zero, their energies agreed within 0.13 meV per atom in nine of ten, but about one magnetic run in fifty ended in another state."}, "notes": ["A learned potential took the relaxation's first steps, and DFT finished it. No distortion of lower symmetry was looked for, except any that an order of spins or orbitals brings, so the crystal may be unstable against one.", "The hull is built from a list of measured and predicted phases of these elements, in the same method. Most of those were relaxed by a learned potential and then loosely by DFT, which in a few left the potential's cell as it was.", "In our tests the cohesive energies of 22 transition metals missed by 0.4 eV per atom on average, and a compound carries its elements' errors in proportion.", "The states at the Fermi level are averaged over about 0.1 eV.", "A label such as P1 counts that element's sites, in the structure's order.", "r²SCAN puts the magnetic metals Cr, Fe and Co too low in energy beside many of their compounds, so one that has been made can seem unstable, most of all where that element is among its competing phases. In our tests, the formation energies of CoSb, Co₂P, Zr₂Co, HfCo₂, FeGe, FeSi and Cr₃Si lay about 0.1 to 0.2 eV per atom above measured ones, but those of Pt's alloys with Cr or Fe (CrPt₃, FePt, FePt₃ and Fe₃Pt) lay about as far below.", "r²SCAN can give a metal moments that are too large, or that the real one lacks, and can choose the wrong order.", "r²SCAN's large moments on Cr made several metals' volumes over 5% too large in our tests."], "caution": "Some of these results are doubtful; see the notes after them.", "values": {"formation_energy_eV_per_atom": -0.498, "energy_above_hull_meV_per_atom": 0, "cohesive_energy_eV_per_atom": 4.16, "band_gap_eV": 0.0, "states_at_fermi_level_per_eV_per_atom": 0.19, "unenhanced_sommerfeld_coefficient_mJ_per_K2_per_mol_of_atoms": 0.45, "density_g_per_cm3": 7.39, "volume_Å3_per_atom": 14.19, "magnetic_order": "ferromagnetic", "kind_of_order_is_decided_in_this_method": true, "net_moment_μB_per_formula_unit": 3.18, "dimensions_of_bonding": 3, "is_polar": false, "nearest_neighbours_Å": {"Pd–P": 2.38, "Cr–P": 2.53}, "neighbours": {"Cr": "5 P (1 at 2.53 and 4 at 2.66 Å) and 6 Pd (2 at 2.81 and 4 at 2.87 Å)", "Pd": "4 P (2 at 2.38 and 2 at 2.48 Å), 6 Cr (2 at 2.81 and 4 at 2.87 Å) and 2 Pd at 2.97 Å [PdP₄ tetrahedron, angles 93 to 116°]", "P1": "6 Pd at 2.48 Å and 3 Cr at 2.53 Å [PPd₆Cr₃ tricapped trigonal prism]", "P2": "3 Pd at 2.38 Å and 6 Cr at 2.66 Å"}, "shortest_distances_of_other_pairs_Å": {"Cr–Cr": 3.41}, "lowest_mixture_of_other_formulas": [{"formula": "Pd3P", "space_group": "Pnma", "share_of_atoms": 0.444, "formation_energy_eV_per_atom": -0.509, "structure_is_from": "the Materials Project"}, {"formula": "Cr4P3", "space_group": "C2/m", "share_of_atoms": 0.389, "formation_energy_eV_per_atom": -0.501, "structure_is_by_analogy": true}, {"formula": "Cr2P", "space_group": "P-62m", "share_of_atoms": 0.167, "formation_energy_eV_per_atom": -0.406, "structure_is_from": "the Materials Project"}], "energy_above_that_mixture_meV_per_atom": -9}, "structure": {"cell": {"a": 6.41, "c": 3.589}, "sites": [["Cr", "3f", 0.3949, 0, 0], ["Pd", "3g", 0.7326, 0, 0.5], ["P", "1a", 0, 0, 0], ["P", "2d", "1/3", "2/3", 0.5]], "relaxed_in": "r²SCAN", "before_relaxation": {"source": "a calculated one from the Materials Project", "space_group": "P-62m", "cell": {"a": 6.422, "c": 3.601}, "sites": [["Cr", "3f", 0.3941, 0, 0], ["Pd", "3g", 0.731, 0, 0.5], ["P", "1a", 0, 0, 0], ["P", "2d", "1/3", "2/3", 0.5]]}}, "notes_on_the_results": {"notes": ["Through its 5 P, Cr shares edges with 6 Cr and 6 Pd, and corners with 10 Cr (Cr–P–Cr 120 to 137°) and 6 Pd. Through its 4 P, Pd shares edges with 6 Cr and 2 Pd, and corners with 6 Cr and 10 Pd (Pd–P–Pd 93 to 140°).", "The formation energy is relative to antiferromagnetic bcc Cr, fcc Pd (ferromagnetic in r²SCAN, unlike the real metal; the moments lower that metal by about 10 meV per Pd atom) and black P (measured enthalpies usually start from red P or else from white P, which lies higher).", "Another structure of this formula, one built by analogy with a form of CrNiP, in space group Pnma, lies 1 meV per atom above the crystal, which counts as a tie, and has nearly the same volume.", "The relaxed crystal is itself among the listed phases, one from the Materials Project, and the Materials Project or the COD lists a sample in its space group.", "Its electrons could fill whole bands, but these overlap the next by at least 1.87 eV."]}, "run_times": {"relaxation_and_ground_state": ["r²SCAN single point, 5 runs (9 atoms, spin-polarised): from 11 s (112 k-points) to 36 s (896 k-points) on 4 vCPUs (AMD EPYC), summing to 1.8 min.", "r²SCAN single point, 9 runs (spin-polarised): from 14 s (18 atoms, 6×6×6 k-mesh, light settings) to 35 s (36 atoms, 108 k-points, light settings) on 16 vCPUs, summing to 3.4 min.", "r²SCAN relaxation, 4 runs (spin-polarised): from 13 s (9 atoms, 396 k-points, 5 steps) to 28 s (18 atoms, 6×6×6 k-mesh, 5 steps) on 16 vCPUs (AMD EPYC), summing to 88 s.", "r²SCAN single point with band energies (9 atoms, 896 k-points, bands at 148 k-points, spin-polarised): 24 s on 16 vCPUs (AMD EPYC).", "Together these used 91 vCPU-minutes."]}}